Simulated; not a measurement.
{"property": "formation energy and charge levels of a defect in a 2D semiconductor or insulator", "host": "monolayer MoSe₂ (2H)", "formula": "MoSe2", "defect": "Sc on a site of Mo beside an adatom of H", "symbol": "Sc_Mo–H_ad", "series": ["Atoms on a site of Mo, beside an adatom of H, in monolayer MoSe₂, with what is put in changing", "Monolayers with Sc on the site of a cation beside H as an adatom, with the host changing"], "method": "Plane-wave PAW DFT in our DFT code, on a free-standing monolayer that repeats only in its plane, with no symmetry and no vibrations. r²SCAN+rVV10 made 113 rough relaxations in a cell of 48 sites at one k-point, from different sites, remade bonds, random moves and net spins, and from the lowest neutral shapes among 120 relaxations in a learned potential. The search had no starts from the learned potential PET-MAD. In 3,051 other cases its starts gave a neutral form over 0.1 eV (4% of a typical gap) below the other first starts' in 1.0%, and such a form of another defect in 2.4%. That test covered only neutral states. r²SCAN+rVV10 relaxed the lowest few at each charge in the main cell of 108 sites at Γ, and HSE06, which has no dispersion here, relaxed the lowest few of those, and each charge's shape at the next. r²SCAN+rVV10 also tried HSE06's lowest. rev-vdW-DF2 relaxed only r²SCAN+rVV10's lowest, or failing that HSE06's. Each of these three functionals has its own lattice, which is held. Forces were brought under 0.025 eV/Å. The charges from −2 to +2 were tried. The screened hybrid is a single point on HSE06's structure. It is r²SCAN with a share of exact exchange that follows the sheet's calculated screening, from 6% at short range to 100% at long range. Spin–orbit coupling is only in the values that name it, which are single points with any moment along the normal. Each listed charge's lowest state in the main cell was tested by our DFT code's search for lower electronic states. A charged cell is corrected to a lone defect by our own form of the dielectric-slab correction (after Komsa and others, Phys. Rev. X 4, 031044), with r²SCAN+rVV10's static polarisabilities and the far atoms' potentials.", "lab_check_and_known_error": "This kind missed its lab check for levels, sites and ionisation energies, and passed it for the type of doping. The levels were measured by tunnelling in Mo and W dichalcogenides on substrates, while these sheets are free, and are themselves uncertain by 0.1 to 0.35 eV. With spin–orbit shifts added, HSE06's one-electron levels missed 21 measured depths by 0.30 eV on average (14% of the gap, against a mark of 10%), mostly by being shallower, and ordered 87% of clearly different pairs rightly. Its charge transition levels missed 12 by 0.29 eV (15%), the screened hybrid's by 0.27 (14%), and both ordered only 55% rightly. HSE06 had the measured type of doping in 24 of 26 cases, and the site, shape or spin in 10 of 14, some of them measured on thicker crystals, and two hosts' ionisation energies missed by 3% on average. Before doubtful measurements were set aside those were 25 of 29, 10 of 15 and, for three hosts, 6%. No formation energy was checked against a measurement. In r²SCAN+rVV10, and mostly in Mo and W dichalcogenides, a cell about twice as large moved formation energies and levels by 0.02 eV on average (under 1% of the mean energy or gap), though a shallow carrier's can move by 0.2. In that functional VASP repeated 49 formation energies to 0.02 eV on average (0.7% of their mean size), and 99 levels to under 0.01 eV (0.3% of the gap). In 59 cases from across this kind, a search with three times the starts found an HSE06 state that was over 0.1 eV lower (4% of a typical gap) at 10 of 195 charges, by up to 0.85 eV, though at none in a Mo or W dichalcogenide.", "definitions": "A defect counts as named while its guests stay near their sites and no other atom leaves its own by most of a bond. Other defects of the same atoms, such as swaps, weren't searched in full. Charge transition levels are thermodynamic, between the lowest shapes and spins found at each charge, and include the weakly screened energy of charging a sheet in vacuum. Of the band gaps, only the screened hybrid's and G₀W₀'s have that energy too, so a level just beyond another method's edge (a negative depth) can be inside a free sheet's gap. The screened hybrid's depths can be a few tenths of an eV too large, as its gap is mostly wider than G₀W₀'s and lacks spin–orbit coupling. A substrate or a dielectric would narrow the gap, and make donors and acceptors shallower. A carrier spreads over the cell if its mean weight on the outer half of the atoms is over 60% of that on all. A charge that is only such a carrier isn't counted, and a method that doesn't hold a charge has no value for its levels. A defect that is positive at mid-gap acts as a donor, and one that is negative as an acceptor, while a neutral one may still be a deep trap. There two charges are given where a level lies within 0.1 eV, and a neutral defect's spread carrier counts as given up. The screening length is 2π times the in-plane polarisability. One-electron levels are Kohn–Sham eigenvalues above that method's valence band, aligned by the far atoms with no charge correction. They're among the ten bands on either side of the last filled one, less those that spread over the cell. Without spin or spin–orbit coupling each holds two electrons. HSE06's solid reservoirs have r²SCAN+rVV10's cells, which are scaled to its own minimum unless they hold layers, chains or molecules. In a limit that is rich in one of the host's elements, the monolayer sets the other's, and no further compound is considered. A method in which the monolayer is unstable against its elements has no such limits. Heights count from the bent sheet, and nearest atoms are in Å from the defect's middle, with z along the normal. Moments are Hirshfeld's. A small v is a vacancy.", "notes": ["In HSE06 and r²SCAN+rVV10 neutral Sc_Mo–H_ad is metastable, since the same atoms are lower as another defect, which is described at the end. No barrier between them was calculated, and no other neutral value is of that form.", "Sc_Mo–H_ad(+1) has another spin within 0.05 eV in HSE06, so its spin is undecided.", "Sc_Mo–H_ad(+1) ended with other moments in r²SCAN+rVV10 with spin–orbit coupling than it started with.", "Sc_Mo–H_ad(0) has another spin within 0.05 eV in HSE06, so its spin is undecided.", "In HSE06 the level to the charge +2 lies well inside the valence band, and isn't listed.", "In HSE06 the charge +1 is stable over less than 0.15 eV, which is within the method's error."], "host_values": {"lattice_constants_Å": {"HSE06": [3.281], "r²SCAN+rVV10": [3.304], "rev-vdW-DF2": [3.304]}, "bonds_in_HSE06_Å": {"Mo–Se": [2.51]}, "band_gap_eV": {"HSE06": 1.98, "screened hybrid": 2.44, "r²SCAN+rVV10": 1.57, "rev-vdW-DF2": 1.49, "r²SCAN+rVV10 with spin–orbit coupling": 1.46, "G₀W₀ from r²SCAN, on HSE06's structure": 2.18}, "valence_band_from_the_vacuum_eV": {"HSE06": -5.72, "screened hybrid": -5.99, "r²SCAN+rVV10": -5.58, "rev-vdW-DF2": -5.53, "r²SCAN+rVV10 with spin–orbit coupling": -5.48}, "static_screening_length_in_r²SCAN+rVV10_Å": 49.5, "carriers_trapped_by_the_perfect_sheet": {"about": "In the same cells and methods, the sheet with no defect was searched for a pair of holes or of electrons that traps itself, from joined atoms and broken bonds, and in HSE06 for a single carrier, from a few distortions. A positive depth means that they are lower trapped than in the band, and a negative one that the state is metastable. No barrier to trapping was calculated, and none of this was checked against a measurement.", "states": [{"carriers": "an electron", "structure_in_HSE06": "No bond is made or broken. The largest moment is 0.53 μB, on Mo.", "transition": "(0/-1)", "below_the_conduction_band_eV": {"HSE06": -0.29, "screened hybrid": -0.07}}]}, "formation_energy_eV_per_formula_unit": {"HSE06": -2.31, "r²SCAN+rVV10": -2.05, "rev-vdW-DF2": -1.85}}, "formation_energy_when_neutral_eV": {"caution": "Some of these results are doubtful; see the notes after them.", "from hcp Sc, H₂ gas and bcc Mo": {"HSE06": 0.51, "r²SCAN+rVV10": 0.25, "rev-vdW-DF2": 0.46}, "on the two limits": "They are lower bounds, since a guest's own compounds with the host's elements may form first, which can raise them by several eV.", "Mo-rich, with Sc from hcp Sc and H from H₂ gas": {"HSE06": 0.51, "r²SCAN+rVV10": 0.25, "rev-vdW-DF2": 0.46}, "Se-rich, with Sc from hcp Sc and H from H₂ gas": {"HSE06": -1.8, "r²SCAN+rVV10": -1.79, "rev-vdW-DF2": -1.38}, "notes_on_the_results": {"caution": ["At the charge 0 the same atoms were 0.8 eV lower as another defect, in HSE06, which isn't counted."]}}, "energy_to_part_it_into_its_two_neutral_defects_eV": {"HSE06": 1.27, "r²SCAN+rVV10": 1.23, "rev-vdW-DF2": 1.34}, "charge_with_the_Fermi_level_at_mid_gap": {"HSE06": "-1", "screened hybrid": "-1", "r²SCAN+rVV10": "-1", "rev-vdW-DF2": "-1"}, "charges_stable_within_the_gap": {"HSE06": [1, 0, -1, -2], "screened hybrid": [1, 0, -1, -2]}, "charge_transition_levels": [{"transition": "(+1/0)", "caution": "Some of these results are doubtful; see the notes after them.", "from_the_vacuum_eV": {"HSE06": -5.63, "screened hybrid": -5.66, "r²SCAN+rVV10": -5.65, "rev-vdW-DF2": -5.77, "r²SCAN+rVV10 with spin–orbit coupling": -5.64}, "above_the_valence_band_eV": {"HSE06": 0.09, "screened hybrid": 0.32, "r²SCAN+rVV10": -0.07, "rev-vdW-DF2": -0.24, "r²SCAN+rVV10 with spin–orbit coupling": -0.16}, "below_the_conduction_band_eV": {"HSE06": 1.88, "screened hybrid": 2.11, "r²SCAN+rVV10": 1.64, "rev-vdW-DF2": 1.73, "r²SCAN+rVV10 with spin–orbit coupling": 1.63}, "notes_on_the_results": {"caution": ["At the charge +1 the same atoms were 0.7 eV lower as another defect, in r²SCAN+rVV10's rough search, which isn't counted. At the charge 0 the same atoms were 0.8 eV lower as another defect, in HSE06, which isn't counted."]}}, {"transition": "(0/-1)", "caution": "Some of these results are doubtful; see the notes after them.", "from_the_vacuum_eV": {"HSE06": -4.91, "screened hybrid": -4.92, "r²SCAN+rVV10": -4.92, "rev-vdW-DF2": -4.92, "r²SCAN+rVV10 with spin–orbit coupling": -4.91}, "above_the_valence_band_eV": {"HSE06": 0.82, "screened hybrid": 1.07, "r²SCAN+rVV10": 0.66, "rev-vdW-DF2": 0.61, "r²SCAN+rVV10 with spin–orbit coupling": 0.57}, "below_the_conduction_band_eV": {"HSE06": 1.16, "screened hybrid": 1.37, "r²SCAN+rVV10": 0.91, "rev-vdW-DF2": 0.88, "r²SCAN+rVV10 with spin–orbit coupling": 0.89}, "notes_on_the_results": {"caution": ["At the charge 0 the same atoms were 0.8 eV lower as another defect, in HSE06, which isn't counted. At the charge -1 the same atoms were 0.6 eV lower as another defect, in r²SCAN+rVV10's rough search, which isn't counted."]}}, {"transition": "(-1/-2)", "caution": "Some of these results are doubtful; see the notes after them.", "from_the_vacuum_eV": {"HSE06": -3.98, "screened hybrid": -4.0, "r²SCAN+rVV10": -4.02, "rev-vdW-DF2": -4.08, "r²SCAN+rVV10 with spin–orbit coupling": -4.01}, "above_the_valence_band_eV": {"HSE06": 1.74, "screened hybrid": 1.98, "r²SCAN+rVV10": 1.56, "rev-vdW-DF2": 1.45, "r²SCAN+rVV10 with spin–orbit coupling": 1.47}, "below_the_conduction_band_eV": {"HSE06": 0.23, "screened hybrid": 0.45, "r²SCAN+rVV10": 0.01, "rev-vdW-DF2": 0.04, "r²SCAN+rVV10 with spin–orbit coupling": 0.0}, "notes_on_the_results": {"caution": ["At the charge -1 the same atoms were 0.6 eV lower as another defect, in r²SCAN+rVV10's rough search, which isn't counted. At the charge -2 the same atoms were 0.6 eV lower as another defect, in r²SCAN+rVV10's rough search, which isn't counted."]}}], "agreement_of_the_methods": "HSE06, r²SCAN+rVV10 and rev-vdW-DF2 agree on the sign of the formation energy from the elements, and span 0.26 eV, or 51% of the largest. HSE06, screened hybrid, r²SCAN+rVV10 and rev-vdW-DF2 agree on its charge at mid-gap. From the vacuum, the 4 functionals' (+1/0) levels span 0.14 eV, or 7% of HSE06's gap. From the vacuum, the 4 functionals' (0/-1) levels span 0.01 eV, or 1% of HSE06's gap. From the vacuum, the 4 functionals' (-1/-2) levels span 0.10 eV, or 5% of HSE06's gap.", "states": [{"charge": 1, "method": "HSE06", "net_spin_μB": 3, "structure": "One Sc lies 0.13 Å sideways from a site of Mo, with 6 Se at 2.60 (×4), 2.63 and 2.65 Å and 6 Mo at 3.29 (×2), 3.40 (×2) and 3.55 (×2) Å. One H lies 1.32 Å beyond the sheet's outer plane of atoms, leaning from its nearest atom, with 1 Se at 1.47 Å. The Sc and the H are 3.96 Å apart.", "largest_moments_μB": ["Mo 0.46", "Mo 0.46", "Mo 0.43", "Mo 0.43", "Mo 0.34", "Mo 0.34", "Sc 0.20"], "Bader_charges_e": ["Sc +1.68", "H -0.01"], "one_electron_levels_in_the_gap_eV": {"HSE06": ["1.44: up, empty, 73% on Mo, 26% on Se", "1.82: up, empty, 56% on Mo, 40% on Se", "1.94: up, empty, 65% on Mo, 34% on Se", "0.74: down, empty, 65% on Mo, 27% on Se, 7% on Sc", "0.77: down, empty, 64% on Mo, 29% on Se, 7% on Sc", "0.96: down, empty, 57% on Mo, 33% on Se, 10% on Sc"], "r²SCAN+rVV10 with spin–orbit coupling": ["0.27: empty", "0.32: empty", "0.35: empty", "1.19: empty", "1.34: empty", "1.43: empty"]}, "charge_correction_eV": 0.74, "nearest_atoms": ["Sc 1.13 0.65 0.00", "H -1.13 -0.65 2.98", "Se -0.72 -0.42 1.59", "Se -0.71 -0.41 -1.55", "Se 1.02 2.63 -1.67", "Se 2.79 -0.44 -1.68", "Se 1.02 2.64 1.69", "Se 2.80 -0.44 1.69", "Se -2.33 -3.27 1.70", "Se -4.00 -0.38 1.70", "Mo 4.42 0.54 0.00", "Mo 2.68 3.56 0.00", "Mo -0.65 3.55 0.01", "Mo 2.75 -2.33 0.01", "Mo -2.43 0.57 0.03", "Mo -0.72 -2.39 0.03", "Se 1.04 -3.23 1.65", "Se -2.28 2.51 1.65"], "next_states_found": [{"higher_by_eV": {"HSE06": 0.02}, "net_spin_μB": 1, "structure": "One Sc lies 0.13 Å sideways from a site of Mo, with 6 Se at 2.60 (×4), 2.62 and 2.66 Å and 6 Mo at 3.30 (×2), 3.40 (×2) and 3.55 (×2) Å. One H lies 1.32 Å beyond the sheet's outer plane of atoms, leaning from its nearest atom, with 1 Se at 1.47 Å. The Sc and the H are 3.95 Å apart. Its moments are opposed (a broken-symmetry state), so this isn't a true gap between multiplets."}, {"higher_by_eV": {"HSE06": 0.04}, "net_spin_μB": 3, "structure": "One Sc lies on a site of Mo, with 1 H at 2.11 Å, 6 Se at 2.59, 2.61 (×2), 2.64 (×2) and 2.92 Å and 6 Mo at 3.36 (×2), 3.39 (×2) and 3.43 (×2) Å. One H lies 1.94 Å along the normal and 0.69 Å sideways from a site of Mo, with 1 Se at 1.53 Å and 1 Sc at 2.11 Å. The Sc and the H are 2.12 Å apart."}]}, {"charge": 0, "method": "HSE06", "net_spin_μB": 2, "structure": "One Sc lies on a site of Mo, with 1 H at 2.09 Å, 6 Se at 2.57, 2.59, 2.62, 2.64, 2.68 and 2.85 Å and 6 Mo at 3.30, 3.32, 3.36, 3.40 and 3.42 (×2) Å. One H lies 1.95 Å along the normal and 0.67 Å sideways from a site of Mo, with 1 Se at 1.53 Å and 1 Sc at 2.09 Å. The Sc and the H are 2.10 Å apart.", "largest_moments_μB": ["Mo 0.51", "Mo 0.47", "Mo 0.38", "Mo 0.31", "Sc 0.14"], "Bader_charges_e": ["Sc +1.66", "H -0.09"], "one_electron_levels_in_the_gap_eV": {"HSE06": ["0.11: up, filled, 68% on Mo, 27% on Se, 5% on Sc", "1.68: up, empty, 70% on Mo, 28% on Se", "0.10: down, filled, 66% on Mo, 28% on Se, 5% on Sc", "0.84: down, empty, 62% on Mo, 29% on Se, 7% on Sc", "0.96: down, empty, 59% on Mo, 30% on Se, 8% on Sc"], "r²SCAN+rVV10 with spin–orbit coupling": ["0.07 (×2): filled", "0.35: empty", "0.45: empty", "1.30: empty"]}, "nearest_atoms": ["Sc -0.23 0.24 -0.01", "H 0.23 -0.24 1.98", "Se 1.63 -0.86 1.85", "Se -2.03 -0.81 1.67", "Se -0.27 2.24 1.69", "Se 1.48 -0.80 -1.63", "Se -0.26 2.22 -1.68", "Se -2.00 -0.80 -1.66", "Mo 1.42 3.10 0.02", "Mo 3.09 0.24 0.05", "Mo -1.90 3.16 0.00", "Mo 1.47 -2.71 0.04", "Mo -3.65 0.17 -0.01", "Se -0.28 -3.57 1.65", "Mo -2.00 -2.70 0.00", "Se 3.05 2.15 1.68"], "next_states_found": [{"higher_by_eV": {"HSE06": 0.02}, "net_spin_μB": 0, "structure": "One Sc lies on a site of Mo, with 1 H at 2.10 Å, 6 Se at 2.57, 2.59, 2.62, 2.64, 2.68 and 2.85 Å and 6 Mo at 3.30, 3.32, 3.36, 3.40 and 3.42 (×2) Å. One H lies 1.95 Å along the normal and 0.68 Å sideways from a site of Mo, with 1 Se at 1.54 Å and 1 Sc at 2.10 Å. The Sc and the H are 2.10 Å apart. Its moments are opposed (a broken-symmetry state), so this isn't a true gap between multiplets."}, {"higher_by_eV": {"HSE06": 0.05}, "net_spin_μB": 2, "structure": "One Sc lies 0.15 Å sideways from a site of Mo, with 6 Se at 2.59 (×4), 2.64 and 2.67 Å and 6 Mo at 3.22 (×2), 3.38 (×2) and 3.59 (×2) Å. One H lies 1.29 Å beyond the sheet's outer plane of atoms, leaning from its nearest atom, with 1 Se at 1.47 Å. The Sc and the H are 3.98 Å apart."}]}, {"charge": -1, "method": "HSE06", "net_spin_μB": 1, "structure": "One Sc lies on a site of Mo, with 1 H at 2.08 Å, 6 Se at 2.56, 2.62 (×2), 2.65 (×2) and 2.80 Å and 6 Mo at 3.31 (×2), 3.35 (×2) and 3.41 (×2) Å. One H lies 1.96 Å along the normal and 0.59 Å sideways from a site of Mo, with 1 Se at 1.55 Å and 1 Sc at 2.08 Å. The Sc and the H are 2.08 Å apart.", "largest_moments_μB": ["Mo 0.43", "Mo 0.43", "Sc 0.06"], "Bader_charges_e": ["Sc +1.65", "H -0.08"], "one_electron_levels_in_the_gap_eV": {"HSE06": ["0.11: up, filled, 55% on Mo, 35% on Se, 7% on Sc", "0.15: up, filled, 65% on Mo, 30% on Se", "0.24: up, filled, 67% on Mo, 27% on Se, 5% on Sc", "1.90: up, empty, 71% on Mo, 28% on Se", "0.12: down, filled, 60% on Mo, 32% on Se, 6% on Sc", "0.26: down, filled, 65% on Mo, 29% on Se, 6% on Sc", "1.11: down, empty, 60% on Mo, 31% on Se, 7% on Sc"], "r²SCAN+rVV10 with spin–orbit coupling": ["0.07: filled", "0.10 (×2): filled", "0.21 (×2): filled", "0.60: empty"]}, "charge_correction_eV": 0.73, "nearest_atoms": ["Sc -0.24 0.14 -0.01", "H 0.24 -0.14 1.99", "Se 1.57 -0.91 1.84", "Se -0.28 2.18 1.68", "Se -2.03 -0.86 1.68", "Se 1.46 -0.84 -1.65", "Se -0.27 2.16 -1.67", "Se -2.01 -0.86 -1.67", "Mo 1.38 -2.75 0.05", "Mo 3.07 0.17 0.05", "Mo 1.41 3.05 0.02", "Mo -1.94 -2.76 0.02", "Mo -3.65 0.08 0.00", "Mo -1.90 3.12 0.00", "Se 3.02 2.08 1.67", "Se -0.29 -3.66 1.68"], "next_states_found": [{"higher_by_eV": {"HSE06": 0.12}, "net_spin_μB": 1, "structure": "One Sc lies 0.06 Å sideways from a site of Mo, with 6 Se at 2.60 (×3) and 2.62 (×3) Å and 6 Mo at 3.34 (×2), 3.36 (×2) and 3.43 (×2) Å. One H lies 1.26 Å beyond the sheet's outer plane of atoms, leaning from its nearest atom, with 1 Se at 1.47 Å. The Sc and the H are 4.04 Å apart."}]}, {"charge": -2, "method": "HSE06", "net_spin_μB": 0, "structure": "One Sc lies on a site of Mo, with 1 H at 2.04 Å, 6 Se at 2.60 (×3), 2.64 (×2) and 2.81 Å and 6 Mo at 3.33 (×2), 3.35 (×2) and 3.37 (×2) Å. One H lies 1.92 Å along the normal and 0.55 Å sideways from a site of Mo, with 1 Se at 1.57 Å and 1 Sc at 2.04 Å. The Sc and the H are 2.04 Å apart.", "Bader_charges_e": ["Sc +1.64", "H -0.07"], "one_electron_levels_in_the_gap_eV": {"HSE06": ["0.25: filled, 57% on Mo, 34% on Se, 7% on Sc", "0.46 (×2): filled, 60% on Mo, 32% on Se, 6% on Sc"], "r²SCAN+rVV10 with spin–orbit coupling": ["0.22 (×2): filled", "0.36 (×2): filled", "0.43 (×2): filled"]}, "charge_correction_eV": 2.93, "nearest_atoms": ["Sc 0.25 0.14 -0.02", "H -0.25 -0.14 1.94", "Se -1.60 -0.92 1.80", "Se 0.24 2.14 1.69", "Se 1.98 -0.87 1.69", "Se -1.50 -0.87 -1.65", "Se 0.23 2.13 -1.69", "Se 1.96 -0.88 -1.69", "Mo 3.58 0.12 0.00", "Mo 1.89 3.04 0.00", "Mo -1.43 3.03 0.01", "Mo 1.91 -2.76 0.01", "Mo -3.12 0.13 0.04", "Mo -1.45 -2.77 0.04", "Se -3.05 2.05 1.66", "Se 0.25 -3.67 1.66"]}], "lowest_neutral_shapes_of_the_search": [{"method": "r²SCAN+rVV10, roughly, in the small cell", "above_the_lowest_eV": 0.0, "net_spin_μB": 2, "structure": "One Sc lies on a site of Mo, with 1 H at 2.08 Å, 6 Se at 2.57, 2.60, 2.63 (×2), 2.68 and 2.83 Å and 6 Mo at 3.32 (×2), 3.37, 3.41 (×2) and 3.42 Å. One H lies 1.92 Å along the normal and 0.70 Å sideways from a site of Mo, with 1 Se at 1.55 Å and 1 Sc at 2.08 Å. The Sc and the H are 2.08 Å apart."}, {"method": "r²SCAN+rVV10, roughly, in the small cell", "above_the_lowest_eV": 0.03, "net_spin_μB": 2, "structure": "One Sc lies 0.05 Å sideways from a site of Mo, with 1 H at 2.09 Å, 6 Se at 2.57, 2.60, 2.63, 2.65, 2.67 and 2.84 Å and 6 Mo at 3.33 (×2), 3.38 (×2) and 3.42 (×2) Å. One H lies 1.95 Å along the normal and 0.64 Å sideways from a site of Mo, with 1 Se at 1.54 Å and 1 Sc at 2.09 Å. The Sc and the H are 2.09 Å apart."}, {"method": "r²SCAN+rVV10, roughly, in the small cell", "above_the_lowest_eV": 0.09, "net_spin_μB": 2, "structure": "One Sc lies 0.14 Å sideways from a site of Mo, with 6 Se at 2.59 (×4) and 2.66 (×2) Å and 6 Mo at 3.23 (×2), 3.38 (×2) and 3.57 (×2) Å. One H lies 1.31 Å beyond the sheet's outer plane of atoms, leaning from its nearest atom, with 1 Se at 1.48 Å. The Sc and the H are 3.98 Å apart."}, {"method": "r²SCAN+rVV10, roughly, in the small cell", "above_the_lowest_eV": 0.32, "net_spin_μB": 2, "structure": "One Sc lies 0.05 Å sideways from a site of Mo, with 6 Se at 2.61 (×3), 2.63 and 2.65 (×2) Å and 6 Mo at 3.31, 3.34 (×2), 3.40, 3.42 and 3.44 Å. One H lies 0.18 Å beyond the sheet's outer plane of atoms, with 1 Se at 1.62 Å and 1 Mo at 1.88 Å. The Sc and the H are 3.64 Å apart."}], "the_same_neutral_atoms_as_another_defect": {"lower_by_eV": {"HSE06": 0.75, "r²SCAN+rVV10": 0.8}, "method": "HSE06", "net_spin_μB": 2, "structure": "One Sc lies on a site of Mo, with 1 H at 2.05 Å, 6 Se at 2.64 Å and 6 Mo at 3.34 (×2), 3.37 (×2) and 3.39 (×2) Å. One H lies in the sheet's middle plane, in a hollow, with 2 Mo at 1.85 Å and 1 Sc at 2.05 Å. The Sc and the H are 2.05 Å apart."}, "run_times": ["r²SCAN+rVV10 single point in our DFT code (48 atoms): 16 s on 4 vCPUs (AMD EPYC).", "r²SCAN+rVV10 rough relaxations of the search, up to eight in turn, in our DFT code, 16 runs (49 atoms): 203 to 1,609 s each on 4 vCPUs (AMD EPYC 9755).", "relaxations with a learned potential, and not DFT (49 atoms): 3 s on one shared H100.", "r²SCAN+rVV10 single point in our DFT code, 7 runs (108 to 109 atoms): 47 to 251 s each on 16 vCPUs (AMD EPYC, AMD EPYC 9755).", "r²SCAN+rVV10 relaxation in our DFT code, 19 runs (109 atoms): 127 to 786 s each on 16 vCPUs (AMD EPYC 9755, Intel Xeon 6975P-C).", "HSE06 single point in our DFT code (108 atoms): 20 s on one H200.", "HSE06 relaxation in our DFT code, 19 runs (109 atoms): 18 to 52 s each on one H100.", "r²SCAN+rVV10 search for a lower electronic state in our DFT code, 12 runs (109 atoms): 658 to 2,997 s each on 16 vCPUs (AMD EPYC 9755).", "HSE06 search for a lower electronic state in our DFT code, 8 runs (109 atoms): 60 to 91 s each on one H100.", "screened hybrid single point in our DFT code (108 atoms): 43 s on one H200.", "screened hybrid single point with a search for a lower electronic state in our DFT code, 5 runs (109 atoms): 61 to 171 s each on one H100.", "rev-vdW-DF2 single point in our DFT code (108 atoms): 37 s on 16 vCPUs (AMD EPYC).", "rev-vdW-DF2 relaxation with a search for a lower electronic state in our DFT code, 5 runs (109 atoms): 230 to 667 s each on 16 vCPUs (AMD EPYC 9755).", "r²SCAN+rVV10 spin–orbit single point in our DFT code (108 atoms): 20 s on one H200.", "r²SCAN+rVV10 spin–orbit single point with a search for a lower electronic state in our DFT code, 5 runs (109 atoms): 28 to 118 s each on one H100."]}